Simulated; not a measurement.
{"material": "Pb(111) on Pt₂Si(101) (ThH₂ structure)", "family": "metal films on silicides and a germanide", "design": {"metal": "Pb(111)", "substrate": "Pt2Si(101)"}, "interface": "Pb(111) on Pt₂Si(101) (ThH₂ structure)", "metal_structure": "fcc", "model": "A clean film on a clean face, at 0 K. It is strained to a common cell with at least six of its atoms to a layer, and never to a smaller one or a multiple of that, even where the two lattices match, so it usually meets the face at many different sites. The work of adhesion is the work to part them, or twice the metal's surface energy if that is less. The contact angle follows from it by the Young–Dupré equation.", "method": "r²SCAN+rVV10 with PAW at 450 eV, in the DFT code. The learned potential PET-MAD searched for the face's reconstruction and the film's placing, and DFT relaxed the lowest that it found, with the ceramic's lower half held and the film's outer layers rigid. There is no dipole correction. Each material's crystal and surface energy, and an insulator's band edges, were calculated once beforehand, and aren't among this design's timed runs.", "check_against_measurements": {"summary": "No measurement of wetting was found for these crystals, so the values are unchecked. On insulating oxides and halides, the same method's changes were 0.73 J/m² off, against 0.84 for predicting none.", "properties": {}}, "work_of_adhesion_J_per_m2": 0.93, "work_to_part_J_per_m2": 1.76, "work_to_part_before_sides_relax_J_per_m2": 2.13, "work_to_part_by_PET_MAD_J_per_m2": 1.43, "given_back_as_sides_relax_J_per_m2": {"film": 0.24, "ceramic": 0.13}, "contact_angle_degrees": 0, "metal_surface_energy_J_per_m2": 0.47, "ceramic_surface_energy_mean_of_both_faces_J_per_m2": 1.71, "first_layer_above_highest_ceramic_atom_angstrom": 2.18, "first_layer_to_nearest_ceramic_atom": {"Pb–Pt": {"least_angstrom": 2.79, "mean_angstrom": 2.87, "film_atoms": 9, "film_atoms_near_the_least": 9, "near_means_within_angstrom": 0.35}, "Pb–Si": {"least_angstrom": 3.13, "mean_angstrom": 3.4, "film_atoms": 9, "film_atoms_near_the_least": 6, "near_means_within_angstrom": 0.35}}, "in_the_top_angstrom_of_a_cell_of_the_bare_face": "1 Pt and 1 Si", "area_angstrom2": 98.0, "film_principal_strains": [0.0348, -0.0094], "angle_as_laid_between_film_shortest_in_plane_bond_and_face_shortest_repeat_degrees": 19.9, "k_mesh": [3, 3, 1], "crystals": ["Pt₂Si is indexed in I4/mmm, with a = 3.935 Å, c = 5.933 Å, as DFT relaxed it. It started from the Crystallography Open Database's entry 1539010, which PET-MAD relaxed first."], "structure_relaxed_by_PET_MAD": {"cell_angstrom": [[-7.873, -6.887, 0.0], [2.424, -10.331, 0.0], [0.0, 0.0, 29.973]], "elements": ["Pt", "Pt", "Pt", "Pt", "Pt", "Pt", "Pt", "Si", "Si", "Si", "Si", "Si", "Si", "Si", "Pt", "Pt", "Pt", "Pt", "Pt", "Pt", "Pt", "Pt", "Pt", "Pt", "Pt", "Pt", "Pt", "Pt", "Si", "Si", "Si", "Si", "Si", "Si", "Si", "Pt", "Pt", "Pt", "Pt", "Pt", "Pt", "Pt", "Pt", "Pt", "Pt", "Pt", "Pt", "Pt", "Pt", "Si", "Si", "Si", "Si", "Si", "Si", "Si", "Pt", "Pt", "Pt", "Pt", "Pt", "Pt", "Pt", "Pb", "Pb", "Pb", "Pb", "Pb", "Pb", "Pb", "Pb", "Pb", "Pb", "Pb", "Pb", "Pb", "Pb", "Pb", "Pb", "Pb", "Pb", "Pb", "Pb", "Pb", "Pb", "Pb", "Pb", "Pb", "Pb", "Pb", "Pb", "Pb", "Pb", "Pb", "Pb", "Pb", "Pb", "Pb", "Pb"], "positions_angstrom": [[-4.211, -11.161, 5.5], [-2.308, -7.718, 5.5], [-6.375, -7.718, 5.5], [-0.405, -4.274, 5.5], [-4.472, -4.274, 5.5], [-0.144, -11.161, 5.5], [1.759, -7.718, 5.5], [-6.214, -12.301, 6.004], [-4.311, -8.858, 6.004], [-0.505, -1.97, 6.004], [-2.408, -5.414, 6.004], [-4.051, -15.745, 6.004], [-2.147, -12.301, 6.004], [-0.244, -8.858, 6.004], [-4.113, -13.462, 6.941], [-2.21, -10.019, 6.941], [-6.277, -10.019, 6.941], [-0.307, -6.575, 6.941], [-4.374, -6.575, 6.941], [-2.471, -3.131, 6.941], [1.857, -10.019, 6.941], [-6.147, -12.338, 8.523], [-4.243, -8.895, 8.523], [-0.437, -2.007, 8.523], [-2.34, -5.451, 8.523], [-3.983, -15.782, 8.523], [-2.08, -12.338, 8.523], [-0.176, -8.895, 8.523], [-4.067, -13.487, 9.353], [-2.164, -10.043, 9.353], [-6.231, -10.043, 9.353], [-0.26, -6.599, 9.353], [-4.328, -6.599, 9.353], [-2.424, -3.156, 9.353], [1.903, -10.043, 9.353], [-4.167, -11.191, 10.19], [-2.274, -7.738, 10.183], [-6.328, -7.74, 10.182], [-0.364, -4.294, 10.173], [-4.431, -4.29, 10.184], [-0.095, -11.176, 10.188], [1.798, -7.744, 10.182], [-4.075, -13.501, 11.812], [-2.163, -10.043, 11.795], [-6.232, -10.06, 11.784], [-0.281, -6.588, 11.782], [-4.33, -6.586, 11.807], [-2.406, -3.144, 11.789], [1.923, -10.046, 11.813], [-4.123, -11.213, 12.716], [-2.281, -7.753, 12.698], [-6.293, -7.742, 12.673], [-0.351, -4.298, 12.671], [-4.432, -4.282, 12.669], [-0.076, -11.158, 12.705], [-6.074, -14.659, 12.667], [-6.159, -12.355, 13.403], [-4.279, -8.921, 13.381], [-0.422, -1.999, 13.425], [-2.362, -5.432, 13.415], [-3.99, -15.775, 13.491], [-2.035, -12.343, 13.384], [-0.209, -8.845, 13.387], [-8.399, -13.349, 15.363], [-10.082, -9.918, 15.391], [-8.049, -16.662, 16.023], [-6.212, -10.295, 15.371], [-7.369, -7.215, 15.667], [-5.13, -14.06, 15.605], [-11.233, -15.53, 16.017], [-12.246, -12.424, 15.608], [-10.626, -18.808, 16.054], [-9.362, -15.157, 18.797], [-10.21, -11.815, 18.711], [-8.593, -18.704, 18.768], [-6.804, -12.836, 18.706], [-7.705, -9.485, 18.687], [-5.995, -16.249, 18.748], [-12.145, -17.473, 18.75], [-12.944, -14.13, 18.647], [-11.148, -21.005, 18.667], [-10.043, -17.23, 21.613], [-10.851, -13.786, 21.613], [-11.659, -10.342, 21.613], [-7.418, -14.934, 21.613], [-8.226, -11.49, 21.613], [-9.034, -8.046, 21.613], [-4.794, -12.638, 21.613], [-5.602, -9.194, 21.613], [-6.41, -5.751, 21.613], [-8.832, -13.403, 24.473], [-9.64, -9.96, 24.473], [-8.024, -16.847, 24.473], [-6.207, -11.108, 24.473], [-7.015, -7.664, 24.473], [-5.399, -14.551, 24.473], [-11.456, -15.699, 24.473], [-12.264, -12.255, 24.473], [-10.648, -19.143, 24.473]]}, "structure_relaxed_by_DFT": {"cell_angstrom": [[-7.873, -6.887, 0.0], [2.424, -10.331, 0.0], [0.0, 0.0, 29.973]], "elements": ["Pt", "Pt", "Pt", "Pt", "Pt", "Pt", "Pt", "Si", "Si", "Si", "Si", "Si", "Si", "Si", "Pt", "Pt", "Pt", "Pt", "Pt", "Pt", "Pt", "Pt", "Pt", "Pt", "Pt", "Pt", "Pt", "Pt", "Si", "Si", "Si", "Si", "Si", "Si", "Si", "Pt", "Pt", "Pt", "Pt", "Pt", "Pt", "Pt", "Pt", "Pt", "Pt", "Pt", "Pt", "Pt", "Pt", "Si", "Si", "Si", "Si", "Si", "Si", "Si", "Pt", "Pt", "Pt", "Pt", "Pt", "Pt", "Pt", "Pb", "Pb", "Pb", "Pb", "Pb", "Pb", "Pb", "Pb", "Pb", "Pb", "Pb", "Pb", "Pb", "Pb", "Pb", "Pb", "Pb", "Pb", "Pb", "Pb", "Pb", "Pb", "Pb", "Pb", "Pb", "Pb", "Pb", "Pb", "Pb", "Pb", "Pb", "Pb", "Pb", "Pb", "Pb", "Pb"], "positions_angstrom": [[-4.211, -11.161, 5.5], [-2.308, -7.718, 5.5], [-6.375, -7.718, 5.5], [-0.405, -4.274, 5.5], [-4.472, -4.274, 5.5], [-0.144, -11.161, 5.5], [1.759, -7.718, 5.5], [-6.214, -12.301, 6.004], [-4.311, -8.858, 6.004], [-0.505, -1.97, 6.004], [-2.408, -5.414, 6.004], [-4.051, -15.745, 6.004], [-2.147, -12.301, 6.004], [-0.244, -8.858, 6.004], [-4.113, -13.462, 6.941], [-2.21, -10.019, 6.941], [-6.277, -10.019, 6.941], [-0.307, -6.575, 6.941], [-4.374, -6.575, 6.941], [-2.471, -3.131, 6.941], [1.857, -10.019, 6.941], [-6.147, -12.338, 8.523], [-4.243, -8.895, 8.523], [-0.437, -2.007, 8.523], [-2.34, -5.451, 8.523], [-3.983, -15.782, 8.523], [-2.08, -12.338, 8.523], [-0.176, -8.895, 8.523], [-4.067, -13.487, 9.353], [-2.164, -10.043, 9.353], [-6.231, -10.043, 9.353], [-0.26, -6.599, 9.353], [-4.328, -6.599, 9.353], [-2.424, -3.156, 9.353], [1.903, -10.043, 9.353], [-4.156, -11.2, 10.186], [-2.268, -7.745, 10.179], [-6.32, -7.746, 10.172], [-0.354, -4.301, 10.165], [-4.42, -4.298, 10.175], [-0.086, -11.182, 10.18], [1.81, -7.745, 10.173], [-4.035, -13.521, 11.794], [-2.139, -10.063, 11.781], [-6.206, -10.078, 11.757], [-0.259, -6.606, 11.758], [-4.317, -6.609, 11.788], [-2.381, -3.159, 11.762], [1.945, -10.051, 11.788], [-4.082, -11.241, 12.713], [-2.263, -7.78, 12.693], [-6.273, -7.769, 12.663], [-0.318, -4.324, 12.665], [-4.389, -4.311, 12.661], [-0.044, -11.168, 12.697], [-6.04, -14.671, 12.653], [-6.121, -12.373, 13.366], [-4.262, -8.951, 13.366], [-0.396, -2.026, 13.37], [-2.324, -5.464, 13.379], [-3.953, -15.797, 13.455], [-1.984, -12.375, 13.377], [-0.176, -8.849, 13.365], [-8.353, -13.363, 15.329], [-10.057, -9.946, 15.339], [-8.047, -16.708, 15.977], [-6.178, -10.302, 15.326], [-7.394, -7.23, 15.607], [-5.08, -14.052, 15.57], [-11.176, -15.527, 15.97], [-12.203, -12.458, 15.573], [-10.631, -18.783, 16.019], [-9.309, -15.212, 18.74], [-10.22, -11.851, 18.713], [-8.636, -18.788, 18.693], [-6.784, -12.867, 18.666], [-7.701, -9.49, 18.654], [-5.987, -16.349, 18.712], [-12.153, -17.42, 18.695], [-12.948, -14.089, 18.553], [-11.228, -21.006, 18.622], [-10.037, -17.208, 21.469], [-10.845, -13.765, 21.469], [-11.653, -10.321, 21.469], [-7.412, -14.913, 21.469], [-8.22, -11.469, 21.469], [-9.029, -8.025, 21.469], [-4.788, -12.617, 21.469], [-5.596, -9.173, 21.469], [-6.404, -5.73, 21.469], [-8.826, -13.382, 24.33], [-9.634, -9.938, 24.33], [-8.018, -16.826, 24.33], [-6.202, -11.086, 24.33], [-7.01, -7.643, 24.33], [-5.393, -14.53, 24.33], [-11.45, -15.678, 24.33], [-12.258, -12.234, 24.33], [-10.642, -19.122, 24.33]]}, "work_of_adhesion_is_capped": "The calculated work to part is larger than the metal's own work of cohesion, so the work of adhesion is the latter. The work to part is the interface's, and a margin of under about 0.1 J/m² doesn't settle which would break first.", "notes_on_the_results": {"warnings": ["The ceramic's top, from which the height is taken, is at its highest Pt, and 0.25 Å above the bare face's. Of the atoms in its outer 1 Å, 7 of 7 Pt have risen by 0.16 to 0.25 Å. The rest have kept their heights within 0.1 Å."]}, "run_times": ["search of a film's placings with PET-MAD (99 atoms): 82 s on 16 vCPUs (AMD EPYC).", "r²SCAN+rVV10 relaxation of a slab, 5 runs (36 to 99 atoms): 83 to 404 s each on 16 vCPUs (AMD EPYC, Intel Xeon)."]}